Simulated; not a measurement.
{"formula": "YScCo2Al", "space_group": "Imm2", "property": "magnetic ordering temperature, exchange couplings and magnons", "method": {"name": "r²SCAN linear response, with a classical Monte Carlo", "program": "The DFT code and UppASD 6.0.2"}, "notes": ["The spins are turned slightly, with all the electrons free to relax, and the energy is mapped on E = −Σ J e·e over pairs of unit vectors, so a positive J favours parallel spins.", "The model leaves out anisotropy, which can hold a collinear order against a small gain.", "The Curie–Weiss temperature is much rougher than an ordering temperature, and can have the wrong sign where couplings compete.", "A coupling's neighbours are the number of such pairs that an atom of its first site has, on average.", "The remaining notes are on the crystal's structure and ground state.", "r²SCAN puts the magnetic metals Cr, Fe and Co too low in energy beside many of their compounds, so one that has been made can seem unstable, most of all where that element is among its competing phases.", "r²SCAN can give a metal moments that are too large, or that the real one lacks, and can choose the wrong order."], "caution": "Some of these results are doubtful; see the notes after them.", "structure": {"cell": {"a": 4.065, "b": 5.242, "c": 8.161}, "sites": [["Y", "2a", 0, 0, 0], ["Sc", "2a", 0, 0, 0.4122], ["Co", "4d", 0, 0.2845, 0.7091], ["Al", "2b", 0, 0.5, 0.2048]], "relaxed_in": "r²SCAN", "starting_structure": "a calculated one from the Open Quantum Materials Database"}, "values": {"neel_temperature_K": null, "mean_field_temperature_K": null, "curie_weiss_temperature_K": 467, "model_keeps_the_order": false, "magnon_bandwidth_meV": null, "mean_spins_with_what_they_induce_μB": {"Co": 0.66}, "chief_couplings": [{"pair": "Co–Co", "distance_Å": 2.26, "neighbours": 1, "spins": "parallel", "J_meV": 89.0}, {"pair": "Co–Co", "distance_Å": 2.98, "neighbours": 1, "spins": "opposed", "J_meV": -4.7}, {"pair": "Co–Co", "distance_Å": 4.06, "neighbours": 2, "spins": "opposed", "J_meV": 0.41}, {"pair": "Co–Co", "distance_Å": 4.57, "neighbours": 4, "spins": "half opposed", "J_meV": -4.8}, {"pair": "Co–Co", "distance_Å": 4.65, "neighbours": 1, "spins": "opposed", "J_meV": 6.1}, {"pair": "Co–Co", "distance_Å": 4.65, "neighbours": 1, "spins": "opposed", "J_meV": 4.6}, {"pair": "Co–Co", "distance_Å": 5.04, "neighbours": 2, "spins": "parallel", "J_meV": 10.0}, {"pair": "Co–Co", "distance_Å": 5.26, "neighbours": 8, "spins": "half opposed", "J_meV": {"from": 1.2, "to": 2.3}}]}, "ground_state": {"method": "r²SCAN", "program": "dft", "energy_above_hull_meV_per_atom": 60, "magnetic_order": "antiferromagnetic"}, "notes_on_the_results": {"notes": ["With all its spins parallel, the crystal lies 11 meV per spin above this order in r²SCAN, which is far more than in the model. So its spins don't follow the model, and none of these values can be relied on.", "In this calculation it is a metal.", "All of one atom's couplings add up to: Co +110 meV. In such a sum each counts as positive where it favours this order. The model fades them out between 12 and 24 Å, and each sum is of the faded ones, though the chief couplings are given whole. Pairs that the crystal's symmetry relates have different couplings in this order, which no Heisenberg model on a rigid lattice would give. The couplings are therefore averaged, and then add up to: Co +113 meV. In the model, parallel spins lie 3.9 meV per spin below this order, with the structure held.", "Cooled in UppASD, the model ends in another collinear order, 23 meV per spin below this order. That gain is 29.4% of the cooled state's energy. In that state the Co–Co pairs at 4.57 Å that are parallel in this order have a mean cosine of −1.00, and the Co–Co pairs at 4.65 Å that are opposed in this order have a mean cosine of +1.00. That is for the averaged couplings. With those that were calculated, a small turn lowers this order's energy markedly, so a canted state or another order may lie lower.", "In a classical Monte Carlo (UppASD) the cooled state orders at 364 K, against 618 K in mean field. Since that state isn't the collinear order that was calculated, neither of its temperatures is given as a value. Couplings from small turns may not hold so far from the calculated order, so they suggest only that turning some spins would lower it. In one direction its order has next to no stiffness, since its layers or chains are hardly coupled or since couplings cancel, and a lone layer or chain of such spins never quite orders. So the Monte Carlo's figure is only an estimate: the temperature at which the order spreads across the finite sample that was simulated, or across one of its layers. Whether and where the real crystal orders would depend on its anisotropy and on quantum fluctuations, which are left out.", "The response is on a k-mesh of 504 points, with a smearing of 0.1 eV.", "A metal's distant couplings converge slowly. In our test on 142 metals of up to 16 atoms, by the force theorem, a k-mesh 1.5 times as fine, with the couplings faded out by 36 Å, changed the mean-field temperature by a median 1%. It changed those stiffnesses and magnon speeds that we would give as values by a median 3%, and one in ten by over 14%, and it reversed the order's stability against small turns in 9 of the metals."]}, "run_times": {"this_property": ["r²SCAN single point (10 atoms, 100 k-points, spin-polarised, light settings): 20 s on 4 vCPUs (AMD EPYC).", "r²SCAN single point with exchange couplings (10 atoms, 504 k-points, spin-polarised): 17 min on 16 vCPUs (Intel Xeon).", "UppASD, classical Heisenberg Monte Carlo temperature scan with the model's ground state (4 spins and 2,614 couplings per cell, supercells of some thousands of spins): 9.6 min on 4 vCPUs (AMD EPYC).", "Together these used 5.2 vCPU-hours."]}}